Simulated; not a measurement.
{"series": "Films of Pt2CdZn (space group P4/mmm) with diffuse faces", "what_changes": "the face and the current's direction", "about": "These values are gathered from the members' own records, and the series may have further members that aren't given here. A pair of members is compared in the methods that have both. The methods disagree on it if two put it in opposite orders, each by more than any stated margin, and it's otherwise too close to tell if one is within that margin. Signs are counted likewise. A percentage is null where the mean size is within the margin. Agreement between methods doesn't show that they're right.", "quantities": [{"quantity": "the resistivity at 10 nm and 295 K, in µΩ cm", "methods_and_checks": ["Plane-wave PAW DFT, on perfect crystals, each at its functional's own 0 K lattice. Each film or square line is a flawless single crystal at 295 K, with the bulk's bands, and with walls that are assumed to scatter every electron diffusely. Grain boundaries, liners, surface states and confinement are left out, so the narrowest widths only show that model's limit. It's solved in the relaxation-time approximation, in which each state takes the transport time of the nearest patch of the Fermi surface in the bulk's full Boltzmann solution for scattering by phonons. A mean is over 192 evenly spread orientations, as for long grains in series. This model passed its lab check on elemental metals' films. With diffuse faces the main method differed from 16 measured rises in resistivity of thin single-crystal films, of 6 elemental metals and nearly all from one laboratory, by 39% on average (12 too low), where our limit for passing is 50%, and gave about half of the one magnet's. It differed from 12 less certain values by a factor of 1.5 on average. An earlier study of this model missed a stricter limit on more films. Lines are unchecked. No compound has a firm check. The indices count a conventional cell whose a, b and c are 2.93, 2.93 and 7.27 Å."], "members": [{"member": "(001), with the current along [100]", "r²SCAN": 12.4, "PBEsol": 12.0, "RPBE": 14.1, "r²SCAN with spin–orbit coupling": 12.9}, {"member": "(001), with the current at right angles to [100]", "r²SCAN": 12.4, "PBEsol": 12.0, "RPBE": 14.1, "r²SCAN with spin–orbit coupling": 12.9}, {"member": "(100), with the current along [010]", "r²SCAN": 13.2, "PBEsol": 12.7, "RPBE": 14.6, "r²SCAN with spin–orbit coupling": 14.3}, {"member": "(100), with the current at right angles to [010]", "r²SCAN": 8.35, "PBEsol": 7.98, "RPBE": 9.1, "r²SCAN with spin–orbit coupling": 9.08}, {"member": "(110), with the current along [1-10]", "r²SCAN": 7.72, "PBEsol": 7.43, "RPBE": 8.71, "r²SCAN with spin–orbit coupling": 8.27}, {"member": "(110), with the current at right angles to [1-10]", "r²SCAN": 5.99, "PBEsol": 5.75, "RPBE": 6.66, "r²SCAN with spin–orbit coupling": 6.68}, {"member": "(101), with the current along [010]", "r²SCAN": 11.2, "PBEsol": 10.8, "RPBE": 12.6, "r²SCAN with spin–orbit coupling": 12.4}, {"member": "(101), with the current at right angles to [010]", "r²SCAN": 6.14, "PBEsol": 5.93, "RPBE": 6.82, "r²SCAN with spin–orbit coupling": 6.92}, {"member": "(111), with the current along [1-10]", "r²SCAN": 8.58, "PBEsol": 8.25, "RPBE": 9.63, "r²SCAN with spin–orbit coupling": 9.07}, {"member": "(111), with the current at right angles to [1-10]", "r²SCAN": 7.32, "PBEsol": 6.99, "RPBE": 8.03, "r²SCAN with spin–orbit coupling": 8.02}], "agreement": {"margin": 0.09, "all methods": {"on_each_member's_sign": {"agree": 10, "disagree": 0}, "on_each_pair's_order": {"agree": 43, "disagree": 0, "too_close_to_tell": 2}}, "PBEsol against r²SCAN": {"on_each_member's_sign": {"agree": 10, "disagree": 0}, "on_each_pair's_order": {"agree": 44, "disagree": 0, "too_close_to_tell": 1}, "mean_difference": -0.347, "mean_absolute_difference_as_percent_of_the_mean_size": 3.7, "mean_absolute_difference_in_changes_between_members_as_percent_of_their_mean_size": 3.1}, "RPBE against r²SCAN": {"on_each_member's_sign": {"agree": 10, "disagree": 0}, "on_each_pair's_order": {"agree": 44, "disagree": 0, "too_close_to_tell": 1}, "mean_difference": 1.1, "mean_absolute_difference_as_percent_of_the_mean_size": 11.8, "mean_absolute_difference_in_changes_between_members_as_percent_of_their_mean_size": 15.1}, "r²SCAN with spin–orbit coupling against r²SCAN": {"on_each_member's_sign": {"agree": 10, "disagree": 0}, "on_each_pair's_order": {"agree": 43, "disagree": 0, "too_close_to_tell": 2}, "mean_difference": 0.724, "mean_absolute_difference_as_percent_of_the_mean_size": 7.8, "mean_absolute_difference_in_changes_between_members_as_percent_of_their_mean_size": 8.7}}}]}